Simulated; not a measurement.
{"formula": "AgBeCl4", "space_group": "I-4", "property": "magnetic ground state among collinear orders", "method": {"name": "r²SCAN+rVV10", "program": "dft", "known_error": "On insulators without a U in our tests, it told rightly whether a magnet has a net moment or is an antiferromagnet in 124 of 135, missed measured ordered moments by 0.4 μB on average, and gave an order to 9 of 22 that really have none. Its competing phases and elements may have used any of our builds. Put on one zero, their energies agreed within 0.13 meV per atom in nine of ten, but about one magnetic run in fifty ended in another state."}, "notes": ["The moments are spins alone, and a site's is that within a sphere whose radius is about 0.4 of its atom's shortest bond.", "Without a U, the gap in r²SCAN+rVV10 of a compound with moments on an open d shell can be several times too narrow."], "caution": "Some of these results are doubtful; see the notes after them.", "structure": {"cell": {"a": 6.598, "c": 6.363}, "sites": [["Ag", "2a", 0, 0, 0], ["Be", "2c", 0, 0.5, 0.25], ["Cl", "8g", 0.1757, 0.3228, 0.0646]], "relaxed_in": "r²SCAN+rVV10", "starting_structure": "a calculated one from the Alexandria database"}, "values": {"magnetic_order": "antiferromagnetic", "kind_of_order_is_decided_in_this_method": true, "net_moment_μB_per_formula_unit": 0.0, "site_moments_μB": {"Ag": [0.37, -0.37], "Cl": [0.09, -0.09]}, "list_of_orders": [{"order": "the ground state's order (spins opposed in half of the Ag–Ag pairs at 5.65 Å, none at 6.36 Å and all at 6.60 Å)", "energy_meV_per_magnetic_atom": -7.0}, {"order": "spins opposed in half of the Ag–Ag pairs at 5.65 Å, all at 6.36 Å and all at 6.60 Å", "energy_meV_per_magnetic_atom": -6.9}, {"order": "spins opposed in half of the Ag–Ag pairs at 5.65 Å, all at 6.36 Å and half at 6.60 Å", "energy_meV_per_magnetic_atom": -4.2}, {"order": "spins opposed in all of the Ag–Ag pairs at 5.65 Å, none at 6.36 Å and none at 6.60 Å", "energy_meV_per_magnetic_atom": -3.0}, {"order": "parallel spins", "energy_meV_per_magnetic_atom": 0}]}, "ground_state": {"method": "r²SCAN+rVV10", "program": "dft", "energy_above_hull_meV_per_atom": 60}, "notes_on_the_results": {"notes": ["By their coarse meshes of k-points, the list's energies can be several meV off.", "Spins are opposed in half of the Ag–Ag pairs at 5.65 Å and in none at 6.36 Å. The spins form alternating (110) layers, 4.7 Å apart.", "This is the lowest state found from 11 collinear starts. The list's distances and energies, per Ag, are from rougher runs with fewer k-points, on the structure relaxed from parallel spins. With the full k-points, and relaxed only where that promised a gain, this state lies 7.0 meV per Ag below parallel spins. Relaxing this order promised next to no gain, so its structure is the one to which the parallel start relaxed. The list leaves out further states, from −1.8 up."]}}